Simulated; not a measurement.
{"formula": "Zn(NO3)2", "space_group": "R-3", "property": "orbital make-up of the electronic states", "method": {"name": "r²SCAN, with Löwdin's projections of the states", "program": "our DFT code", "known_error": "In our tests on 61 crystals, our DFT code and VASP agreed within 0.05 eV on a centre and 1 point on a share nine times in ten, but another choice of orbitals often changes a share by 10 to 60% of itself, and typically moves a centre by 0.1 eV, or by 0.3 for an early metal's d and 0.7 for a metal's p."}, "notes": ["Our DFT code projects the states on free atoms' orbitals, made orthogonal by Löwdin's method, and our own script averages over energy, so counts and shares are approximate.", "A shell's centre is the mean energy of the middle 80% of its filled states, over all its element's atoms, and its marks are the means around their 10% and 90% points. Its count includes its share of the bonds, so a formally empty shell has one too.", "What a shell has below the lowest energy that is counted, as in the 2s bands of N, O and F, is left out, so its count can be short.", "In our tests against measurement (in arXiv:1505.05245 and arXiv:2007.11150), r²SCAN put the d states of Zn and Cd 1.6 to 3.2 eV too high.", "Energies are from the valence-band top, and states are counted down to −12 eV, or −17 for Zn 3d. A shell may have gaps between its marks, so its centre is a mean and needn't be a level. Weight in a distant band can pull a mark far out, and the centre too.", "The shares of the highest filled and the lowest empty state are means over any states that are degenerate with them. Those within 0.3 eV can differ, since a flatter band nearby can outweigh that state.", "The rest of the states lies in shells that aren't named, such as most elements' outer s, or in no orbital, as between the atoms. Most metals' empty p shells aren't projected on, so their neighbours' counts and shares take in part of that weight.", "The remaining notes are on the crystal's structure and ground state.", "The gap in r²SCAN is typically 20 to 30% too narrow, by our tests."], "structure": {"cell": {"a": 10.478, "c": 12.803}, "sites": [["Zn", "3a", 0, 0, 0], ["Zn", "9e", 0.5, 0, 0], ["N", "6c", 0, 0, 0.335], ["N", "18f", 0.0447, 0.2748, 0.1171], ["O", "18f", 0.0085, 0.8854, 0.6649], ["O", "18f", 0.014, 0.6373, 0.6198], ["O", "18f", 0.0322, 0.6043, 0.1427], ["O", "18f", 0.0685, 0.1692, 0.1146]], "relaxed_in": "r²SCAN", "starting_structure": "a guess, made by putting other elements into another crystal's structure, and relaxing or resizing it with learned potentials"}, "values": {"filled_shells": {"Zn 3d": {"electrons_per_atom": 10.0, "centre_eV": -4.4, "lower_mark_eV": -5.2, "upper_mark_eV": -3.1}, "N 2p": {"electrons_per_atom": 1.8, "centre_eV": -7.95, "lower_mark_eV": -8.6, "upper_mark_eV": -7.2}, "O 2p": {"electrons_per_atom": 4.5, "centre_eV": -3.44, "lower_mark_eV": -8.8, "upper_mark_eV": -0.7}}, "shares_within_0.3_eV_of_the_valence_band_top_percent": {"O 2p": 91, "Zn 3d": 8, "the rest": 1}, "shares_within_0.3_eV_of_the_conduction_band_bottom_percent": {"O 2p": 56, "N 2p": 38, "the rest": 5}, "shares_of_the_highest_filled_state_percent": {"O 2p": 90, "Zn 3d": 10, "the rest": 1}, "shares_of_the_lowest_empty_state_percent": {"O 2p": 57, "N 2p": 38, "the rest": 6}}, "ground_state": {"method": "r²SCAN", "program": "our DFT code", "energy_above_hull_meV_per_atom": 0, "magnetic_order": "none"}, "run_times": {"this_property": ["Our DFT code, r²SCAN single point with density of states (36 atoms, 4×4×4 k-mesh, 8×8×8 k-mesh for the density of states): 44 s on 16 vCPUs (AMD EPYC)."]}}